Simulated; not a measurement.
{"material": "amorphous SiO₂/largely crystalline HfO₂ with an oxide layer of 75% B and 25% La", "family": "dipole layers between amorphous silica and largely crystalline hafnia", "design": {"dopant": "B", "codopant": "La", "share": 25}, "added_cations_1e14_per_cm2": {"B": 5.44, "La": 1.81}, "method": "Learned potentials made this structure. NEP89 quenched the two films, and PET-MAD relaxed them, and then, with every mass set to 25 u, melted the middle of the stack at 5000 K, held it at 3200 K for 4.5 ps, cooled it to 1400 K in 9 ps and then to 100 K, and relaxed it. r²SCAN at 500 eV (PAW, Γ point, dipole correction) then relaxed it for up to 12 steps, towards 0.12 eV/Å. Atoms tagged 0 stayed where the potentials put them, and those tagged 2 moved as one body. The undoped stacks' and crystalline oxides' values were calculated beforehand in the DFT code, with the same PAW files. A threshold shift is the vacuum step of a blank, which is the same stack with a layer of HfO₂, less this stack's.", "check_against_measurements": "This method missed its check: for six elements, differences between mean shifts were 0.32 V off, where 0.25 was allowed and predicting no change gives 0.44. That supports a large change's direction, and not its size. The other quantities are unchecked.", "limits": "There is no silicon channel, gate metal or fixed charge, and the layer was put at the interface by hand. The potentials have no explicit long-range electrostatics. PET-MAD's energies favour large dipoles more than r²SCAN's do, so it probably exaggerates differences between layers. The slab's free faces can set its gap. The melt's height is fixed by an assumed volume for each oxide, which the added thickness mostly repeats.", "note": "This is one small glass. Its step scatters from glass to glass by 0.6 to 1.2 V, depending on the layer, so only the mean of many is a prediction. A state's shares are as the DFT code divides it among the atoms, and another division would give other shares.", "zero_of_the_shifts": "The blank only adds HfO₂ to HfO₂, which should shift nothing, yet its vacuum step lies 0.26 ± 0.05 V from that of the stack with no layer, for an unknown cause. So the zero of these shifts is unsure by about that much, and those from the blank were mostly more negative than the measured ones.", "threshold_shift_of_all_cells_V": {"mean": -0.348, "standard_error": 0.078, "cells": 126, "mean_from_the_stack_with_no_layer": -0.085}, "r2SCAN": {"vacuum_step_hafnia_less_silica_eV": 0.784, "slab_gap_eV": 2.469, "highest_filled_state_shares": {"Si": 0.0, "O": 0.96, "Hf": 0.04, "B": 0.0, "La": 0.0}, "lowest_empty_state_shares": {"Si": 0.51, "O": 0.48, "Hf": 0.0, "B": 0.01, "La": 0.0}, "threshold_shift_V": -2.926, "largest_force_left_eV_per_angstrom": 0.376, "dopants": {"B": {"effective_coordination_number": 3.3, "oxygen_bond_angstrom": 1.4, "share_of_its_oxygens_on_Si": 0.47, "share_of_its_oxygens_on_Hf": 0.47}, "La": {"effective_coordination_number": 4.65, "oxygen_bond_angstrom": 2.41, "share_of_its_oxygens_on_Si": 0.4, "share_of_its_oxygens_on_Hf": 0.7}}, "Si_O_Si_bridges": 38, "oxygens_on_one_Si": 19, "O_O_bonds": 0}, "structure_from_the_learned_potentials": {"cell_angstrom": [10.5, 10.5, 29.0], "elements": "Si Si O O O Si O Si Si O O Si O O Si O O O O O O Si O O Si Si Si Si O O O Si O O O O Si O Si O O O O O Si O O O Si O O Si O Si O O Si O O O Si O Si O O O O O Si O Si O Hf O Hf O O O O O O O O O Hf Hf Hf Hf O O O O O O O Hf Hf Hf O O O O O Hf Hf O O O O Hf O Hf O O O Hf O Hf Hf O Hf O O Hf O O O O Hf Hf Hf O Hf O O O O O Hf O Hf O O O B O O La B B O O O O O La B O B O O B O O", "tags": "11010011101110000100101101000010011000100000001101111100010111110011101111111111112121212122211211222122222122221212212212121221212111212111122211111111111111111111", "positions_angstrom": [[9.565, 5.191, 12.427], [5.704, 7.516, 9.536], [6.332, 1.3, 5.23], [4.348, 7.297, 14.837], [5.314, 8.679, 8.437], [4.929, 1.329, 6.083], [8.542, 2.569, 11.122], [7.779, 3.91, 10.546], [0.821, 0.069, 12.085], [9.841, 3.925, 6.957], [3.707, 1.213, 12.491], [10.274, 7.805, 11.979], [9.818, 6.666, 13.01], [1.359, 10.039, 5.476], [8.41, 9.022, 7.424], [3.289, 8.158, 5.657], [5.456, 6.79, 6.453], [8.293, 5.161, 11.424], [3.045, 9.826, 7.669], [9.927, 9.384, 6.995], [4.475, 6.594, 10.054], [8.284, 3.799, 7.418], [2.033, 2.754, 11.281], [0.162, 9.203, 12.707], [10.483, 0.13, 6.122], [0.102, 6.312, 16.501], [7.74, 1.018, 6.004], [6.879, 6.454, 7.148], [4.402, 2.863, 6.164], [0.426, 1.409, 6.992], [0.346, 4.843, 11.42], [3.821, 6.833, 6.436], [3.861, 0.31, 5.393], [8.522, 1.301, 13.438], [9.41, 4.2, 13.636], [8.003, 7.577, 6.819], [0.567, 2.962, 7.383], [3.082, 6.84, 7.914], [0.804, 2.326, 10.422], [7.867, 2.301, 6.991], [8.279, 9.181, 9.016], [9.19, 0.723, 5.25], [6.716, 6.516, 8.767], [3.444, 5.372, 5.809], [4.472, 10.071, 8.443], [1.948, 3.514, 6.809], [10.222, 7.537, 15.495], [4.288, 10.493, 10.03], [2.856, 9.693, 6.039], [6.259, 2.064, 12.289], [7.696, 0.037, 11.255], [3.421, 5.799, 9.103], [6.452, 8.272, 10.739], [7.751, 1.45, 12.039], [8.104, 3.951, 9.01], [0.556, 2.949, 9.001], [3.469, 4.04, 6.759], [0.205, 0.877, 10.724], [7.447, 10.14, 6.786], [1.389, 5.528, 15.988], [4.163, 6.782, 16.394], [4.591, 9.366, 12.54], [3.113, 2.711, 12.593], [2.52, 3.163, 13.964], [3.98, 4.497, 8.264], [5.157, 0.792, 7.617], [2.135, 5.374, 9.986], [9.003, 8.182, 11.124], [3.786, 10.367, 11.588], [7.414, 4.981, 6.723], [7.833, 9.093, 10.547], [6.187, 3.819, 10.699], [9.214, 3.929, 18.324], [9.842, 2.408, 15.054], [7.665, 1.235, 19.578], [2.388, 2.839, 20.144], [9.464, 7.835, 20.113], [9.283, 2.638, 20.093], [4.105, 1.536, 17.014], [0.717, 9.611, 17.341], [4.104, 5.15, 16.331], [8.124, 2.244, 17.75], [2.405, 9.496, 23.762], [5.917, 2.224, 20.036], [2.403, 2.812, 22.236], [0.65, 1.632, 19.577], [5.903, 8.061, 22.242], [9.329, 9.037, 18.377], [4.153, 6.658, 21.756], [9.576, 5.293, 19.733], [9.405, 9.493, 23.767], [7.653, 9.18, 21.949], [2.403, 1.436, 23.709], [2.183, 5.065, 19.285], [9.782, 0.151, 14.954], [4.155, 0.147, 23.334], [2.483, 9.04, 18.433], [8.116, 1.223, 16.003], [2.404, 6.687, 23.711], [0.654, 9.18, 21.946], [0.656, 6.659, 21.755], [5.99, 0.655, 18.039], [0.653, 3.93, 21.944], [5.904, 2.813, 22.236], [7.655, 0.146, 23.335], [2.401, 4.245, 23.763], [7.652, 6.66, 21.756], [3.878, 3.49, 18.549], [4.152, 1.409, 21.752], [7.654, 5.396, 23.335], [0.656, 1.408, 21.751], [9.404, 2.812, 22.236], [7.798, 3.509, 15.335], [5.905, 4.241, 23.765], [7.896, 7.63, 18.012], [4.153, 5.396, 23.337], [7.655, 1.408, 21.752], [6.12, 8.882, 18.229], [0.654, 5.396, 23.334], [9.404, 6.683, 23.709], [0.597, 9.268, 15.422], [4.154, 3.93, 21.948], [4.31, 9.635, 18.943], [9.404, 8.062, 22.24], [2.06, 7.993, 20.016], [4.157, 9.183, 21.945], [9.404, 1.432, 23.705], [9.484, 5.182, 16.799], [2.405, 8.063, 22.239], [4.252, 1.326, 19.114], [0.655, 0.147, 23.332], [2.346, 9.604, 14.623], [7.713, 6.513, 19.635], [2.256, 0.526, 19.06], [5.903, 9.49, 23.77], [6.11, 7.709, 19.976], [9.404, 4.243, 23.763], [6.168, 1.532, 15.778], [4.222, 9.17, 14.51], [8.221, 9.996, 16.908], [0.764, 6.384, 19.742], [5.905, 1.43, 23.703], [7.654, 3.93, 21.946], [5.901, 6.682, 23.711], [5.593, 3.143, 11.722], [0.976, 7.147, 11.083], [9.788, 0.254, 19.332], [5.93, 3.877, 17.024], [9.902, 1.268, 14.067], [1.171, 5.806, 10.835], [0.293, 7.157, 17.934], [2.955, 7.748, 16.974], [2.196, 10.012, 11.488], [5.458, 7.182, 17.262], [0.533, 1.202, 13.195], [2.249, 3.536, 16.212], [2.852, 3.894, 19.344], [7.269, 4.774, 18.648], [8.961, 3.481, 14.705], [5.116, 9.909, 16.153], [7.553, 9.792, 19.416], [5.301, 0.785, 16.659], [0.5, 2.901, 18.012], [4.379, 3.602, 12.095]]}, "structure_after_r2SCAN": {"cell_angstrom": [10.5, 10.5, 29.0], "elements": "Si Si O O O Si O Si Si O O Si O O Si O O O O O O Si O O Si Si Si Si O O O Si O O O O Si O Si O O O O O Si O O O Si O O Si O Si O O Si O O O Si O Si O O O O O Si O Si O Hf O Hf O O O O O O O O O Hf Hf Hf Hf O O O O O O O Hf Hf Hf O O O O O Hf Hf O O O O Hf O Hf O O O Hf O Hf Hf O Hf O O Hf O O O O Hf Hf Hf O Hf O O O O O Hf O Hf O O O B O O La B B O O O O O La B O B O O B O O", "tags": "11010011101110000100101101000010011000100000001101111100010111110011101111111111112121212122211211222122222122221212212212121221212111212111122211111111111111111111", "positions_angstrom": [[9.802, 5.014, 12.62], [5.68, 7.504, 9.526], [6.332, 1.3, 5.23], [4.637, 6.627, 14.68], [5.314, 8.679, 8.437], [4.929, 1.329, 6.083], [8.666, 2.312, 10.985], [7.963, 3.741, 10.58], [0.866, -0.184, 11.758], [9.841, 3.925, 6.957], [3.755, 0.897, 12.463], [10.175, 7.584, 11.785], [9.931, 6.58, 13.016], [1.359, 10.039, 5.476], [8.41, 9.022, 7.424], [3.289, 8.158, 5.657], [5.456, 6.79, 6.453], [8.617, 4.868, 11.517], [3.045, 9.826, 7.669], [9.927, 9.384, 6.995], [4.457, 6.583, 10.046], [8.284, 3.799, 7.418], [2.229, 2.532, 11.122], [-0.032, 9.087, 12.232], [10.483, 0.13, 6.122], [0.63, 5.796, 16.484], [7.74, 1.018, 6.004], [6.879, 6.454, 7.148], [4.402, 2.863, 6.164], [0.426, 1.409, 6.992], [0.648, 4.688, 11.694], [3.821, 6.833, 6.436], [3.861, 0.31, 5.393], [8.791, 1.245, 13.395], [9.553, 4.138, 13.907], [8.003, 7.577, 6.819], [0.567, 2.962, 7.383], [3.082, 6.84, 7.914], [0.97, 2.142, 10.292], [7.867, 2.301, 6.991], [8.279, 9.181, 9.016], [9.19, 0.723, 5.25], [6.716, 6.516, 8.767], [3.444, 5.372, 5.809], [4.472, 10.071, 8.443], [1.948, 3.514, 6.809], [10.32, 6.971, 15.722], [4.323, 10.445, 10.021], [2.856, 9.693, 6.039], [6.434, 1.833, 12.293], [7.922, -0.211, 11.374], [3.413, 5.782, 9.105], [6.396, 8.282, 10.718], [7.941, 1.262, 12.042], [8.104, 3.951, 9.01], [0.556, 2.949, 9.001], [3.469, 4.04, 6.759], [0.421, 0.655, 10.358], [7.447, 10.14, 6.786], [1.908, 5.327, 15.676], [4.64, 6.108, 16.231], [4.526, 8.957, 12.426], [3.215, 2.415, 12.523], [2.581, 2.853, 13.873], [3.98, 4.497, 8.264], [5.157, 0.792, 7.617], [2.196, 5.23, 9.995], [8.825, 7.712, 10.963], [3.809, 10.075, 11.554], [7.414, 4.981, 6.723], [7.863, 8.917, 10.545], [6.384, 3.725, 10.857], [9.698, 3.108, 18.286], [10.372, 2.126, 14.89], [8.295, 0.409, 19.642], [2.698, 2.141, 20.147], [9.981, 7.0, 20.111], [9.832, 1.855, 20.063], [4.787, 1.016, 16.917], [1.221, 8.947, 17.392], [4.484, 4.48, 16.305], [8.538, 1.42, 17.827], [2.924, 8.656, 23.759], [6.464, 1.242, 19.892], [2.922, 1.972, 22.233], [1.201, 0.8, 19.519], [6.422, 7.221, 22.239], [9.841, 8.263, 18.411], [4.673, 5.818, 21.753], [10.101, 4.475, 19.679], [9.924, 8.652, 23.764], [8.172, 8.34, 21.946], [2.922, 0.596, 23.706], [2.598, 4.234, 19.035], [10.148, -0.147, 14.637], [4.675, -0.693, 23.33], [2.924, 8.242, 18.426], [8.639, 0.675, 15.954], [2.923, 5.847, 23.708], [1.173, 8.34, 21.943], [1.176, 5.819, 21.752], [6.411, -0.455, 17.638], [1.172, 3.09, 21.94], [6.423, 1.973, 22.233], [8.174, -0.694, 23.332], [2.92, 3.405, 23.76], [8.171, 5.82, 21.752], [4.395, 2.669, 18.678], [4.672, 0.569, 21.749], [8.173, 4.556, 23.332], [1.175, 0.568, 21.748], [9.923, 1.972, 22.233], [8.362, 2.973, 15.685], [6.424, 3.401, 23.762], [8.424, 6.835, 18.013], [4.672, 4.556, 23.334], [8.174, 0.568, 21.749], [6.537, 7.935, 18.273], [1.174, 4.556, 23.331], [9.923, 5.843, 23.706], [0.526, 8.798, 15.565], [4.673, 3.09, 21.945], [4.791, 8.771, 18.965], [9.923, 7.222, 22.237], [2.59, 7.16, 20.022], [4.676, 8.342, 21.942], [9.923, 0.592, 23.702], [10.418, 4.369, 16.837], [2.924, 7.223, 22.236], [4.873, 0.425, 18.892], [1.174, -0.693, 23.329], [2.212, 8.8, 14.547], [8.289, 5.693, 19.638], [2.856, -0.211, 18.971], [6.422, 8.65, 23.767], [6.617, 6.835, 19.972], [9.924, 3.403, 23.76], [6.752, 0.726, 15.567], [4.127, 8.476, 14.335], [9.225, 9.396, 16.72], [1.288, 5.575, 19.736], [6.424, 0.59, 23.7], [8.174, 3.09, 21.943], [6.42, 5.842, 23.708], [5.761, 2.929, 11.772], [0.869, 6.939, 10.884], [10.3, -0.614, 19.524], [6.222, 3.157, 17.091], [10.213, 1.044, 13.866], [1.244, 5.627, 10.881], [0.91, 6.5, 17.973], [3.552, 7.076, 16.99], [2.252, 9.668, 11.334], [6.033, 6.471, 16.98], [0.688, 1.011, 12.82], [2.352, 3.211, 16.119], [3.28, 3.078, 19.299], [7.812, 4.017, 18.575], [9.404, 3.156, 14.86], [5.119, 9.442, 15.645], [8.04, 9.001, 19.243], [5.746, 0.024, 16.37], [0.903, 1.957, 17.895], [4.506, 3.295, 12.094]]}, "run_times": ["melt and quench of 2 cells with the learned potential PET-MAD, 64 runs (164 atoms): 2,804 to 8,060 s each on 4 vCPUs (AMD EPYC, Intel Xeon).", "r²SCAN relaxation, 128 runs (164 atoms): 140 to 1,223 s each on 16 vCPUs (AMD EPYC, Intel Xeon).", "HSE06 single point, 4 runs (164 atoms): 433 to 554 s each on 16 vCPUs (AMD EPYC)."]}